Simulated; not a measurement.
{"formula": "Zr5AlSn3", "space_group": "P6_3/mcm", "property": "surface energy and work function", "of": {"face": "(0 0 0 1)", "termination": "half a plane of Zr2Al, with Zr3Sn3 at 1.47 Å beneath it as cut"}, "method": {"name": "r²SCAN on a slab", "program": "dft", "known_error": "In our r²SCAN tests, work functions were 0.2 eV too low on average and up to 0.7 (37 faces of 16 crystals), and five elements' mean surface energies within 21% of measurement; compounds' are untested."}, "notes": ["The surface stress is rough: in our test on one face of a metal, it went from 0.8 to 1.9 N/m with the mesh and the thickness.", "The cut leaves half of one plane on each side, and a face that ends in a whole plane can have very different values.", "The cut breaks 21.3 Zr–Zr (2.95 to 3.77 Å), 18.3 Zr–Sn (3.08 to 3.12 Å), 4.6 Sn–Sn (3.56 Å), 4.6 Zr–Al (2.77 Å) and 1.5 Al–Al (2.95 Å) bonds per nm², for the two new faces together.", "The slab is bare and stoichiometric. A learned potential (PET-OMat) chose its cut and starting positions, from which r²SCAN relaxed it. A reconstruction may have been missed, and no other thickness was tried.", "The values leave out spin–orbit coupling."], "structure": {"cell": {"a": 8.712, "c": 5.895}, "sites": [["Zr", "4d", "1/3", "2/3", 0], ["Zr", "6g", 0.2692, 0, 0.25], ["Al", "2b", 0, 0, 0], ["Sn", "6g", 0.6141, 0, 0.25]], "relaxed_in": "r²SCAN", "starting_structure": "a measured one from the Crystallography Open Database", "slab": {"atoms": 72, "thickness_A": 11.8, "surface_cell": {"a": 8.71, "b": 15.09, "gamma": 90.0}}}, "values": {"surface_energy_J_per_m2": 1.7, "work_function_eV": 3.53, "tensile_surface_stress_averaged_over_directions_N_per_m": 1.5, "outer_atoms_move_out_from_slab_middle_A": {"Zr": -0.22, "Al": -0.05}}, "ground_state": {"method": "r²SCAN", "program": "dft", "energy_above_hull_meV_per_atom": 0, "magnetic_order": "none"}, "notes_on_the_results": {"notes": ["Another cut of this face gives 1.73 J/m², as the mean of its two sides.", "Another cut of this face gives 1.69 J/m², as the mean of its two sides."]}, "run_times": {"this_property": ["The learned potential PET-OMat, first guess at the structure, which DFT may not use (18 atoms): 14 s on 4 vCPUs (AMD EPYC).", "The learned potential PET-OMat, screening and relaxations of candidate slabs, 4 runs: from 72 s (at most 112 atoms, 1 face) to 3.4 min (at most 112 atoms, 11 faces) on 16 vCPUs (AMD EPYC), summing to 7.9 min.", "r²SCAN relaxation in a fixed cell, 6 runs (cell with vacuum): from 36 s (36 atoms, 35 k-points, 5 steps) to 6.2 min (108 atoms, 12 k-points, 8 steps) on 16 vCPUs (AMD EPYC), summing to 14 min.", "r²SCAN single point, 11 runs: from 15 s (18 atoms, 539 k-points) to 4.8 min (108 atoms, 24 k-points, cell with vacuum) on 16 vCPUs (AMD EPYC), summing to 18 min.", "Together these used 11 vCPU-hours.", "These runs were for 6 cuts of its faces together."]}}